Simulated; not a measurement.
{"material": "amorphous SiO₂/largely crystalline HfO₂ with an oxide layer of Ho, at 3.6×10¹⁴ cations/cm²", "family": "thinner and thicker dipole layers between amorphous silica and largely crystalline hafnia", "design": {"dopant": "Ho", "codopant": null, "share": 50, "cations": 4}, "added_cations_1e14_per_cm2": {"Ho": 3.63}, "method": "Learned potentials made this structure. NEP89 quenched the two films, and PET-MAD relaxed them, and then, with every mass set to 25 u, melted the middle of the stack at 5000 K, held it at 3200 K for 4.5 ps, cooled it to 1400 K in 9 ps and then to 100 K, and relaxed it. r²SCAN in our DFT code at 500 eV (PAW, Γ point, dipole correction) then relaxed it for up to 12 steps, towards 0.12 eV/Å. Atoms tagged 0 stayed where the potentials put them, and those tagged 2 moved as one body. The undoped stacks' and crystalline oxides' values were calculated beforehand in our DFT code, with the same PAW files. A threshold shift is the vacuum step of a blank, which is the same stack with a layer of HfO₂, less this stack's. The learned potential is poor for open 4f shells, so it melted Y in place of Ho, and only the DFT relaxation tells the two apart. There Ho is trivalent, with its 4f electrons held in the core, so their levels are left out of the gap. The blank's layer has as many cations as this one. What HSE06 adds to the blank is taken from a blank with eight. No cell was tested for whether bonds still join the silica to the hafnia.", "check_against_measurements": "At this dose the method failed its check. With La, Al and Y, mean shifts from the blank were 0.165 V off, where predicting no shift gives 0.166, though the three came out in the measured order. From the stack with no layer, which wasn't the check's zero, they were 0.05 V off. The measured values were interpolated or scaled from other doses, and the other elements and quantities are unchecked at this one. No measured shift was compared for Ho.", "limits": "There is no silicon channel, gate metal or fixed charge, and the layer was put at the interface by hand. The potentials have no explicit long-range electrostatics. PET-MAD's energies favour large dipoles more than r²SCAN's do, so it probably exaggerates differences between layers. The slab's free faces can set its gap. The melt's height is fixed by an assumed volume for each oxide, which the added thickness mostly repeats.", "note": "This is one small glass. Its step scatters from glass to glass by 0.6 to 1.2 V, depending on the layer, so only the mean of many is a prediction. A state's shares are as our DFT code divides it among the atoms, and another division would give other shares.", "caution": "Some of these results are doubtful; see the notes after them.", "zero_of_the_shifts": "The blank only adds HfO₂ to HfO₂, which should shift nothing, yet its vacuum step lies 0.21 ± 0.05 V from that of the stack with no layer, for an unknown cause. So the zero of these shifts is unsure by about that much, and those from the blank were mostly more negative than the measured ones. This layer's mean shift is negative from the blank and positive from the stack with no layer, so the calculation doesn't show which way it moves a threshold.", "threshold_shift_of_all_cells_V": {"mean": -0.063, "standard_error": 0.062, "cells": 128, "mean_from_the_stack_with_no_layer": 0.15}, "r2SCAN": {"vacuum_step_hafnia_less_silica_eV": -2.437, "slab_gap_eV": 3.553, "highest_filled_state_shares": {"O": 0.95, "Si": 0.03, "Hf": 0.0, "Ho": 0.02}, "lowest_empty_state_shares": {"O": 0.4, "Si": 0.0, "Hf": 0.6, "Ho": 0.0}, "threshold_shift_V": 0.838, "largest_force_left_eV_per_angstrom": 0.069, "dopants": {"Ho": {"effective_coordination_number": 4.85, "oxygen_bond_angstrom": 2.238, "share_of_its_oxygens_on_Si": 0.65, "share_of_its_oxygens_on_Hf": 0.41}}, "Si_O_Si_bridges": 41, "oxygens_on_one_Si": 14, "O_O_bonds": 0}, "structure_from_the_learned_potentials": {"cell_angstrom": [10.5, 10.5, 28.0], "elements": "O O Si O O Si O Si Si O O O Si O O O O O O O O O O Si O O O O O Si Si O Si Si O O O O Si O O O O Si Si O Si Si Si O O Si Si O Si O O O Si O O O Si O Si O O Si O O O Si O O Hf O O O Hf O Hf O O O O O O Hf O O Hf O O O O O Hf O Hf O Hf O Hf O Hf Hf O Hf Hf Hf O Hf O O Hf O O Hf O Hf O Hf O O O O O O O O Hf Hf O Hf O O O O Hf O Hf O O O Ho O O O Ho Ho O Ho O O", "tags": "1011100100000111101111000110011001011110001000101000001011010010000110101212212112111221121111211222112222122221212121221122122111121112222112121111111111", "positions_angstrom": [[6.516, 5.152, 14.391], [4.267, 9.809, 8.792], [4.242, 0.519, 17.886], [7.681, 5.204, 16.959], [3.058, 9.928, 18.025], [1.011, 0.326, 6.744], [6.202, 9.382, 6.871], [5.871, 9.03, 12.425], [4.406, 6.244, 7.213], [1.91, 1.123, 5.643], [3.037, 5.492, 7.604], [6.726, 3.792, 5.184], [10.164, 8.204, 6.632], [0.897, 6.431, 10.211], [3.422, 1.934, 17.596], [1.005, 4.573, 13.39], [0.546, 2.192, 10.93], [7.624, 4.59, 7.602], [2.352, 9.117, 10.382], [9.155, 9.538, 10.878], [7.564, 1.948, 14.284], [2.794, 1.216, 10.019], [8.337, 10.475, 7.862], [10.288, 6.881, 9.173], [7.386, 8.302, 8.91], [1.865, 3.788, 9.334], [3.618, 3.389, 11.214], [5.408, 3.419, 7.465], [9.9, 5.67, 8.167], [2.801, 8.868, 11.963], [6.512, 6.217, 13.166], [10.489, 1.35, 7.45], [3.357, 1.663, 6.17], [2.244, 2.67, 10.432], [8.288, 2.269, 6.53], [5.991, 2.588, 12.23], [9.125, 4.09, 11.018], [9.106, 9.375, 13.986], [8.125, 8.43, 10.366], [9.252, 4.658, 5.68], [2.946, 2.609, 7.451], [0.332, 9.541, 6.018], [4.361, 9.414, 12.057], [2.288, 4.052, 7.779], [7.985, 3.82, 6.211], [8.599, 2.178, 9.166], [9.33, 2.582, 10.641], [4.647, 9.438, 7.25], [2.796, 10.233, 9.323], [0.233, 6.815, 5.997], [1.908, 10.267, 7.969], [6.268, 4.406, 8.455], [8.918, 1.454, 7.768], [4.84, 5.424, 5.847], [9.124, 7.719, 14.012], [10.433, 8.205, 8.246], [5.68, 5.282, 12.036], [6.069, 3.805, 9.94], [7.622, 9.087, 7.525], [8.999, 7.024, 10.266], [4.16, 0.255, 6.397], [5.475, 5.844, 8.422], [7.121, 1.525, 12.75], [4.175, 7.852, 7.003], [10.364, 5.351, 6.635], [8.543, 8.26, 6.472], [1.026, 4.237, 6.778], [5.27, 3.796, 11.37], [5.824, 7.697, 13.454], [4.233, 2.712, 5.253], [8.75, 7.24, 15.485], [5.255, 3.833, 5.869], [0.584, 2.849, 17.0], [6.593, 0.729, 22.756], [6.921, 2.511, 18.649], [6.596, 4.228, 22.766], [1.342, 0.727, 22.757], [7.753, 0.725, 18.974], [2.637, 9.469, 22.388], [0.137, 9.353, 16.999], [6.609, 5.851, 18.61], [9.363, 2.476, 20.997], [2.698, 4.396, 18.481], [0.127, 1.506, 14.387], [0.67, 0.78, 19.086], [9.035, 7.728, 22.809], [6.641, 5.975, 20.805], [4.11, 4.146, 17.035], [5.442, 4.149, 19.096], [6.638, 9.478, 20.799], [1.395, 5.966, 18.742], [8.068, 4.122, 19.096], [3.112, 7.574, 15.757], [7.888, 7.557, 18.64], [6.642, 2.485, 20.803], [0.02, 5.958, 17.277], [9.426, 4.167, 17.533], [1.39, 5.973, 20.805], [2.64, 2.472, 22.39], [6.594, 7.73, 22.758], [6.885, 9.5, 18.584], [6.581, 10.48, 12.829], [7.889, 9.475, 22.383], [4.11, 9.471, 20.997], [10.476, 0.726, 21.283], [7.89, 2.474, 22.387], [5.441, 7.807, 19.064], [7.89, 5.975, 22.39], [2.639, 5.97, 22.392], [10.475, 7.725, 21.284], [3.783, 7.722, 22.815], [7.361, 3.718, 15.434], [3.788, 4.221, 22.817], [0.094, 7.214, 13.567], [5.224, 7.723, 21.287], [0.115, 7.727, 19.167], [4.112, 5.973, 21.004], [0.758, 3.322, 14.894], [1.342, 7.722, 22.76], [10.479, 4.226, 21.287], [2.582, 7.542, 18.536], [1.247, 9.384, 18.651], [9.034, 0.723, 22.808], [9.361, 9.477, 20.991], [9.436, 4.063, 15.349], [3.782, 0.717, 22.81], [1.392, 2.482, 20.803], [5.232, 0.868, 19.126], [0.266, 4.141, 19.188], [5.818, 3.076, 16.687], [4.109, 7.961, 17.322], [5.229, 4.225, 21.291], [4.957, 6.006, 17.234], [1.615, 2.553, 18.653], [2.718, 4.247, 15.593], [4.115, 2.475, 21.003], [1.388, 9.473, 20.801], [9.038, 4.224, 22.81], [5.224, 0.723, 21.285], [8.301, 2.442, 17.011], [9.311, 7.802, 17.25], [1.345, 4.225, 22.765], [6.782, 8.386, 11.269], [9.362, 5.975, 21.001], [2.135, 6.432, 14.199], [8.146, 6.702, 12.994], [5.269, 9.918, 17.131], [1.779, 9.818, 12.767], [10.222, 5.721, 11.861], [9.12, 0.485, 15.761], [2.789, 7.342, 12.46], [10.353, 0.036, 12.43], [8.046, 9.462, 16.943], [8.526, 1.632, 11.807]]}, "structure_after_r2SCAN": {"cell_angstrom": [10.5, 10.5, 28.0], "elements": "O O Si O O Si O Si Si O O O Si O O O O O O O O O O Si O O O O O Si Si O Si Si O O O O Si O O O O Si Si O Si Si Si O O Si Si O Si O O O Si O O O Si O Si O O Si O O O Si O O Hf O O O Hf O Hf O O O O O O Hf O O Hf O O O O O Hf O Hf O Hf O Hf O Hf Hf O Hf Hf Hf O Hf O O Hf O O Hf O Hf O Hf O O O O O O O O Hf Hf O Hf O O O O Hf O Hf O O O Ho O O O Ho Ho O Ho O O", "tags": "1011100100000111101111000110011001011110001000101000001011010010000110101212212112111221121111211222112222122221212121221122122111121112222112121111111111", "positions_angstrom": [[6.266, 5.094, 14.261], [4.267, 9.809, 8.792], [3.827, 0.409, 17.692], [7.293, 5.105, 16.796], [2.647, 9.82, 17.845], [1.011, 0.326, 6.744], [6.202, 9.382, 6.871], [5.755, 8.976, 12.346], [4.406, 6.244, 7.213], [1.91, 1.123, 5.643], [3.037, 5.492, 7.604], [6.726, 3.792, 5.184], [10.164, 8.204, 6.632], [0.854, 6.397, 10.236], [3.022, 1.832, 17.44], [0.763, 4.471, 13.269], [0.484, 2.183, 10.913], [7.624, 4.59, 7.602], [2.289, 9.068, 10.326], [9.096, 9.486, 10.889], [7.386, 1.809, 14.223], [2.736, 1.178, 10.037], [8.337, 10.475, 7.862], [10.288, 6.881, 9.173], [7.386, 8.302, 8.91], [1.824, 3.762, 9.318], [3.551, 3.344, 11.192], [5.408, 3.419, 7.465], [9.9, 5.67, 8.167], [2.691, 8.788, 11.906], [6.348, 6.175, 13.056], [10.489, 1.35, 7.45], [3.357, 1.663, 6.17], [2.173, 2.636, 10.413], [8.288, 2.269, 6.53], [5.923, 2.581, 12.196], [8.986, 4.024, 11.045], [8.926, 9.29, 13.893], [8.074, 8.384, 10.365], [9.252, 4.658, 5.68], [2.946, 2.609, 7.451], [0.332, 9.541, 6.018], [4.242, 9.352, 12.003], [2.288, 4.052, 7.779], [7.985, 3.82, 6.211], [8.599, 2.178, 9.166], [9.28, 2.541, 10.646], [4.647, 9.438, 7.25], [2.783, 10.208, 9.317], [0.233, 6.815, 5.997], [1.908, 10.267, 7.969], [6.268, 4.406, 8.455], [8.918, 1.454, 7.768], [4.84, 5.424, 5.847], [8.923, 7.633, 13.894], [10.433, 8.205, 8.246], [5.533, 5.274, 11.912], [6.039, 3.755, 9.912], [7.622, 9.087, 7.525], [8.964, 6.997, 10.237], [4.16, 0.255, 6.397], [5.475, 5.844, 8.422], [7.017, 1.46, 12.657], [4.175, 7.852, 7.003], [10.364, 5.351, 6.635], [8.543, 8.26, 6.472], [1.026, 4.237, 6.778], [5.186, 3.763, 11.303], [5.707, 7.664, 13.39], [4.233, 2.712, 5.253], [8.434, 7.151, 15.328], [5.255, 3.833, 5.869], [0.194, 2.75, 16.846], [6.122, 0.623, 22.572], [6.517, 2.416, 18.474], [6.125, 4.123, 22.582], [0.871, 0.621, 22.573], [7.329, 0.625, 18.826], [2.167, 9.364, 22.204], [-0.266, 9.277, 16.826], [6.207, 5.754, 18.428], [8.892, 2.371, 20.813], [2.278, 4.292, 18.329], [-0.142, 1.403, 14.282], [0.244, 0.68, 18.905], [8.564, 7.623, 22.625], [6.17, 5.87, 20.62], [3.743, 4.034, 16.925], [5.003, 4.033, 18.908], [6.167, 9.373, 20.615], [0.984, 5.861, 18.567], [7.637, 4.038, 18.938], [2.734, 7.474, 15.604], [7.444, 7.458, 18.459], [6.171, 2.379, 20.618], [-0.387, 5.864, 17.127], [9.031, 4.075, 17.377], [0.919, 5.867, 20.62], [2.169, 2.367, 22.206], [6.123, 7.624, 22.574], [6.454, 9.42, 18.405], [6.443, 10.439, 12.71], [7.418, 9.37, 22.199], [3.639, 9.366, 20.813], [10.005, 0.621, 21.099], [7.42, 2.369, 22.203], [5.0, 7.716, 18.901], [7.419, 5.87, 22.205], [2.168, 5.865, 22.208], [10.004, 7.62, 21.099], [3.312, 7.617, 22.63], [7.02, 3.605, 15.276], [3.317, 4.115, 22.632], [-0.093, 7.126, 13.501], [4.753, 7.617, 21.102], [-0.325, 7.642, 18.984], [3.642, 5.867, 20.82], [0.425, 3.244, 14.764], [0.871, 7.617, 22.575], [10.008, 4.12, 21.103], [2.143, 7.445, 18.341], [0.832, 9.29, 18.472], [8.564, 0.617, 22.624], [8.89, 9.371, 20.807], [9.084, 3.968, 15.192], [3.312, 0.612, 22.626], [0.922, 2.377, 20.619], [4.804, 0.731, 18.947], [-0.16, 4.032, 19.022], [5.451, 2.958, 16.521], [3.702, 7.872, 17.165], [4.758, 4.119, 21.107], [4.563, 5.906, 17.076], [1.207, 2.452, 18.49], [2.356, 4.146, 15.492], [3.644, 2.37, 20.819], [0.917, 9.368, 20.616], [8.567, 4.118, 22.626], [4.753, 0.617, 21.1], [7.938, 2.34, 16.883], [8.9, 7.732, 17.102], [0.874, 4.12, 22.581], [6.701, 8.332, 11.225], [8.892, 5.87, 20.816], [1.915, 6.311, 14.032], [7.986, 6.611, 12.863], [4.856, 9.822, 16.93], [1.662, 9.714, 12.725], [10.068, 5.662, 11.778], [8.805, 0.405, 15.639], [2.681, 7.257, 12.381], [10.244, -0.044, 12.441], [7.652, 9.391, 16.789], [8.448, 1.565, 11.776]]}, "notes_on_the_results": {"known_limit": "Where our DFT code holds a lanthanide's 4f shell in the core, it uses pslibrary's PAW files with an added f projector. That projector was set by agreement with VASP, so a repeat in VASP isn't wholly independent. "}, "run_times": ["melt and quench of 2 cells with the learned potential PET-MAD, 64 runs (154 atoms): 1,901 to 5,498 s each on 4 vCPUs (AMD EPYC, Intel Xeon).", "r²SCAN relaxation in our DFT code, 128 runs (154 atoms): 103 to 530 s each on 16 vCPUs (AMD EPYC, Intel Xeon).", "HSE06 single point in our DFT code, 4 runs (154 atoms): 610 to 1,066 s each on 16 vCPUs (AMD EPYC, Intel Xeon)."]}